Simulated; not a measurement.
{"formula": "Tl2AgI3", "space_group": "R-3", "property": "refractive index and optical absorption", "method": {"name": "r²SCAN+rVV10 by independent particles, moved to HSE06's gap, without excitons, local fields, phonons or spin–orbit coupling", "program": "dft", "known_error": "In our tests on 54 crystals with direct gaps over 1.2 eV, it missed the refractive index measured below the gap by 3% on average, while Abbe numbers were about a quarter too high, and absorption near the edge was often only half the measured."}, "notes": ["If p, d or f levels of Tl and I form a band edge, spin–orbit coupling mixes them, which can brighten a weak or forbidden transition, though not one that parity forbids.", "The onsets share the error of HSE06's gap. In our tests on ten halides of Tl or Pb, HSE06 without spin–orbit coupling missed the measured gap by 0.3 eV on average, either way.", "In our tests on five halides of Tl or Pb, HSE06's gap with the coupling was 0.4 to 1.0 eV narrower than the measured one.", "Coordinates of k are in the reciprocal axes of the conventional cell.", "The remaining notes are on the crystal's structure and ground state.", "r²SCAN+rVV10 puts Cu's and Ag's filled d levels too high, so such a compound's gap is typically 1 to 2 eV too narrow, and can close.", "With spin–orbit coupling a gap in r²SCAN+rVV10 is usually too narrow, so it needn't be nearer the real one than the gap without."], "caution": "Some of these results are doubtful; see the notes after them.", "structure": {"cell": {"a": 10.412, "c": 19.757}, "sites": [["Tl", "18f", 0.032, 0.4059, 0.076], ["Ag", "3a", 0, 0, 0], ["Ag", "6c", 0, 0, 0.1567], ["I", "3b", 0, 0, 0.5], ["I", "6c", 0, 0, 0.2973], ["I", "18f", 0.0032, 0.2478, 0.9104]], "relaxed_in": "r²SCAN+rVV10", "starting_structure": "a measured one from the Crystallography Open Database"}, "values": {"refractive_index_at_long_wavelengths": 2.48, "electronic_permittivity": 6.16, "refractive_index_at_589_nm": 2.66, "refractive_index_at_589_nm_by_polarisation": {"across c": 2.65, "along c": 2.68}, "birefringence_at_long_wavelengths": 0.025, "birefringence_at_589_nm": 0.03, "abbe_number": 11, "onset_of_direct_absorption_at_1_per_μm_eV": 3.46, "onset_above_band_gap_eV": 0.38, "onset_of_direct_absorption_at_10_per_μm_eV": 3.6, "direct_absorption_at_589_nm_per_μm": 0, "efficiency_of_an_ideal_solar_cell_0.5_μm_thick_by_direct_absorption_percent": 1.3}, "ground_state": {"method": "r²SCAN+rVV10", "program": "dft", "energy_above_hull_meV_per_atom": 0, "magnetic_order": "none"}, "notes_on_the_results": {"notes": ["Every transition is moved up by 0.53 eV, which makes the least direct gap 3.29 eV, as in HSE06. The band gap in HSE06 is 3.08 eV, and without phonons nothing is absorbed between the two.", "The transition across r²SCAN+rVV10's least direct gap, at the zone-boundary point k = (0, 0, 1.5), is forbidden or nearly so: its Kane energy 2|p|²/m is under 0.01 eV. The first transition at that point whose mean Kane energy is 1 eV or more lies 0.60 eV higher.", "The polarisations' onsets lie close together: their spread, from where one reaches 1 per μm to where all do, is 0.01 eV.", "Up to 10 eV, the mean ε₂, smoothed by 0.1 eV, has a peak of 12 at 4.6 eV.", "Sunlight (AM1.5G) offers 1.4 mA/cm² above the band gap of 3.08 eV, of which a film 500 nm thick on a mirror, with no reflection at its front, absorbs 0.5 by direct transitions. With only the radiative loss of a perfect absorber with that gap, a film's efficiency would be 1.3%.", "Spin–orbit coupling, which is left out, narrows the least direct gap by 0.27 eV, and may move the onsets by as much.", "The remaining notes are on the crystal's structure and ground state.", "The ground state's band edges weren't searched for again with spin–orbit coupling, so its gap with that may be too wide."]}, "run_times": {"this_property": ["HSE06 single point with band energies (18 atoms, 3×3×3 k-mesh, bands at 5 k-points): 42 s on 32 vCPUs (AMD EPYC).", "r²SCAN+rVV10 single point with independent-particle optics (18 atoms, 32 k-points, 250 bands, k·p interpolation between the k-points): 2.2 min on 4 vCPUs (AMD EPYC).", "r²SCAN+rVV10 single point with independent-particle optics (18 atoms, 32 k-points, 1 k-point for the optics, 43 empty bands): 61 s on 4 vCPUs (AMD EPYC).", "Together these used 35 vCPU-minutes."]}}